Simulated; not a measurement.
{"formula": "CsPbBr3", "space_group": "Pnma", "property": "relaxed structure and ground state", "method": {"name": "r²SCAN-L", "program": "VASP 6.6.1", "in_general": "The crystal is relaxed with density functional theory in VASP, a plane-wave PAW code, using r²SCAN-L, a meta-GGA functional that takes the density's Laplacian in place of the orbitals' kinetic energy, with spin. DFT starts from a learned potential's guess (PET-MAD or PET-OMat) where that lies near the starting structure, and from the starting structure too where the guess goes far. A few collinear magnetic orders are tried wherever a moment survives, and the relaxation keeps the starting symmetry unless such an order lowers it. All this is at 0 K, for perfectly ordered crystals, without zero-point energy, spin–orbit coupling, a Hubbard U or long-range dispersion forces. VASP gives the energies, forces and stresses, and our own optimiser moves the atoms and the cell, with the stress corrected for the finite cutoff. With moments it converges badly in VASP at these settings. In our tests on 16 small magnets a tenth of its runs failed, and only four crystals had a result after four or more hours on 16 CPUs. Four elements that it doesn't take here converged in it to energies that seem too low by over 0.1 eV per atom, and a compound could do the same.", "caveats": ["Spin–orbit coupling, which is left out, may narrow this gap. In our tests on 186 insulators with lead, pooled over methods from PBE and r²SCAN to hybrids and G₀W₀, it took 0.3 eV off the gap in the median, and up to 1.4.", "In our tests this functional took one or more elements, which it isn't run on, to energies that seem too low by over 0.1 eV per atom. A compound could do the same."]}, "values": {"volume_Å3_per_atom": 40.24, "density_g_per_cm3": 4.79, "formation_energy_eV_per_atom": -1.455, "band_gap_eV": 2.4, "least_direct_gap_eV": 2.4, "magnetic_order": "none"}, "structure": {"cell": {"a": 8.494, "b": 11.79, "c": 8.036}, "sites": [["Cs", "4c", 0.0693, 0.25, 0.4773], ["Pb", "4a", 0, 0, 0], ["Br", "4c", 0.4908, 0.25, 0.5731], ["Br", "8d", 0.1992, 0.5379, 0.6938]], "relaxed_in": "r²SCAN-L", "starting_structure": "a measured one from the Crystallography Open Database", "before_relaxation": {"space_group": "Pnma", "cell": {"a": 8.244, "b": 11.735, "c": 8.198}, "sites": [["Cs", "4c", 0.031, 0.25, 0.493], ["Pb", "4a", 0, 0, 0], ["Br", "4c", 0.4963, 0.25, 0.5455], ["Br", "8d", 0.2065, 0.5239, 0.7061]]}}, "measured": ["Measured at an unlisted temperature: a = 8.244 Å, b = 11.735 Å and c = 8.198 Å (Stoumpos et al., Crystal Growth & Design, 2013; COD 4510745). The relaxed volume is 1.5% larger. In the measured cell, the relaxed fractional coordinates put every atom within 0.35 Å of its measured place."], "notes_on_the_results": {"notes": ["Relaxed CsPbBr₃: space group Pnma, 20 atoms in the primitive cell, 40.24 Å³ per atom, 4.79 g/cm³", "Neighbours: Cs has 9 Br (8 at 3.65 to 3.97 and 1 at 4.47 Å) [1 more Br at 4.97 Å]. Pb has 6 Br (2 at 3.01, 2 at 3.02 and 2 at 3.03 Å) [PbBr₆ octahedron]. Br1 has 2 Pb at 3.01 Å (157° apart) and 3 Cs (1 at 3.66, 1 at 3.67 and 1 at 4.47 Å). Br2 has 2 Pb at 3.02 and 3.03 Å (151° apart) and 3 Cs (1 at 3.65, 1 at 3.91 and 1 at 3.97 Å).", "DFT ends in this structure both from the starting structure and from a learned potential's guess.", "Formation energy: −1.455 eV per atom, from bcc Cs (space group Im-3m), fcc Pb (space group Fm-3m) and solid Br₂ (space group Cmce).", "Magnetism: no moments survive from a start with parallel spins.", "Band gap (r²SCAN-L): 2.40 eV, direct, at Γ. Spin–orbit coupling, which is left out, may narrow this gap. In our tests on 186 insulators with lead, pooled over methods from PBE and r²SCAN to hybrids and G₀W₀, it took 0.3 eV off the gap in the median, and up to 1.4."]}, "run_times": {"this_calculation": ["VASP, r²SCAN-L single point, 2 runs (20 atoms, 8 k-points, spin-polarised, light settings): 3.9 to 8.2 min each on 16 vCPUs (AMD EPYC).", "The learned potential PET-OMat, finite-difference Hessian to precondition DFT's relaxation, 3 runs (20 atoms): 8 to 10 s each on 4 vCPUs, summing to 28 s.", "VASP, r²SCAN-L relaxation, 3 runs (20 atoms): from 9.6 min (8 k-points, 4 steps) to 14 min (24 k-points, 3 steps) on 16 vCPUs, summing to 37 min.", "VASP, r²SCAN-L single point with band energies (20 atoms, 18 k-points, bands at 51 k-points): 13 min on 16 vCPUs (Intel Xeon).", "Together these used 16 vCPU-hours."]}}